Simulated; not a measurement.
{"formula": "InSe", "space_group": "R3m", "property": "relaxed structure and ground state", "method": {"name": "RPBE", "program": "dft", "in_general": "The crystal is relaxed with density functional theory in a plane-wave PAW code, using RPBE, a GGA functional, with spin. DFT starts from a learned potential's guess (PET-MAD or PET-OMat) where that lies near the starting structure, and from the starting structure too where the guess goes far. A few collinear magnetic orders are tried wherever a moment survives, and the relaxation keeps the starting symmetry unless such an order lowers it. All this is at 0 K, for perfectly ordered crystals, without zero-point energy, spin–orbit coupling, a Hubbard U or long-range dispersion forces."}, "caution": "Some of these results are doubtful; see the notes after them.", "values": {"volume_Å3_per_atom": 39.03, "density_g_per_cm3": 4.12, "formation_energy_eV_per_atom": -0.526, "band_gap_eV": 1.05, "least_direct_gap_eV": 1.08, "magnetic_order": "none"}, "structure": {"cell": {"a": 4.15, "c": 31.398}, "sites": [["In", "3a", 0, 0, 0], ["In", "3a", 0, 0, 0.0912], ["Se", "3a", 0, 0, 0.293], ["Se", "3a", 0, 0, 0.4648]], "relaxed_in": "RPBE", "starting_structure": "a calculated one from the Materials Project", "before_relaxation": {"space_group": "R3m", "cell": {"a": 4.047, "c": 25.826}, "sites": [["In", "3a", 0, 0, 0], ["In", "3a", 0, 0, 0.1085], ["Se", "3a", 0, 0, 0.2845], ["Se", "3a", 0, 0, 0.4906]]}}, "notes_on_the_results": {"notes": ["Relaxed InSe: space group R3m, 4 atoms in the primitive cell, 39.03 Å³ per atom, 4.12 g/cm³", "Neighbours: In1 has 3 Se at 2.71 Å and 1 In at 2.86 Å [InSe₃, with angles of 100°]. In2 has 3 Se at 2.71 Å and 1 In at 2.86 Å [InSe₃, with angles of 100°]. Se1 has 3 In at 2.71 Å. Se2 has 3 In at 2.71 Å.", "The strongest bonds, judged by their lengths, form layers, and the shortest contact between those is Se–Se at 5.61 Å.", "DFT ends in this structure from a learned potential's guess, which lay near the starting structure.", "Formation energy: −0.526 eV per atom, from tetragonal In (space group I4/mmm) and trigonal Se (space group P3_121).", "Magnetism: no moments survive from a start with parallel spins.", "Band gap (RPBE): 1.05 eV, indirect, from a point near k = (0.08, 0.04, 1.46) to the zone-boundary point k = (0, 0, 1.5). At their nearest, the two edges' k-points lie 0.18 Å⁻¹ apart. The least direct gap is 1.08 eV, at the zone-boundary point k = (0, 0, 1.5). Here k is in the reciprocal axes of the conventional cell."], "on_the_method": {"caveats": ["Its layers, chains or molecules are all but unbound in this functional, so its volume probably depends on where the relaxation stopped."]}}, "run_times": {"this_calculation": ["RPBE single point (4 atoms, 100 k-points, spin-polarised): 4 s on 4 vCPUs (AMD EPYC).", "RPBE relaxation, 3 runs (4 atoms): from 4 s (100 k-points, 2 steps) to 9 s (100 k-points, 11 steps) on 4 vCPUs (AMD EPYC), summing to 20 s.", "RPBE single point with band energies, 3 runs (4 atoms, 100 k-points): from 3 s (bands at 15 k-points) to 5 s (bands at 60 k-points) on 4 vCPUs (AMD EPYC), summing to 12 s.", "Together these used 2.4 vCPU-minutes."]}}